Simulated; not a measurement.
{"formula": "Ba3InTc2O9", "space_group": "P6_3/mmc", "property": "Bader charges", "method": {"name": "r²SCAN, with Bader's analysis of the density", "program": "our DFT code", "known_error": "In our tests on over 100 crystals, our DFT code's and VASP's mean charges of an element differed by 0.01 e in the median, and by about 0.3 e at most, in perchlorates, where our DFT code's match a calculation with all the electrons."}, "notes": ["Sites are numbered by element in the order of the structure's list, and are given only where an element's atoms differ by 0.05 e or more.", "A Bader charge is not an oxidation state: in a salt it's usually smaller, and in an alloy it also counts how the atoms share the space.", "Our own script averages the atoms' charges, and gives any maximum of the density on a bond between two like atoms of a non-metal or metalloid to those atoms.", "Electrons between the atoms, as in an electride, count as an atom's unless the density has a maximum there.", "The remaining notes are on the crystal's structure and ground state.", "Without a U, r²SCAN can turn an insulating oxide or halide with moments into a metal.", "r²SCAN can give a metal moments that are too large, or that the real one lacks, and can choose the wrong order."], "caution": "The crystal's structure or ground state is in some doubt; see the notes after the results.", "structure": {"cell": {"a": 5.867, "c": 14.202}, "sites": [["Ba", "2b", 0, 0, 0.25], ["Ba", "4f", "1/3", "2/3", 0.0933], ["In", "2a", 0, 0, 0], ["Tc", "4f", "1/3", "2/3", 0.6622], ["O", "6h", 0.509, 0.018, 0.25], ["O", "12k", 0.1728, 0.3456, 0.5867]], "relaxed_in": "r²SCAN", "starting_structure": "a guess, made by putting other elements into another crystal's structure, and relaxing or resizing it with learned potentials"}, "values": {"mean_charges_e": {"Ba": 1.61, "In": 2.01, "Tc": 2.12, "O": -1.23}, "charges_of_unlike_sites_e": {"O1": -1.19, "O2": -1.25}, "mean_basin_volumes_Å3": {"Ba": 22.1, "In": 10.8, "Tc": 9.7, "O": 12.8}}, "ground_state": {"method": "r²SCAN", "program": "our DFT code", "energy_above_hull_meV_per_atom": 9, "magnetic_order": "antiferromagnetic"}, "notes_on_the_results": {"notes": ["The remaining notes are on the crystal's structure and ground state.", "Another structure of this formula, one from Alexandria in space group P-3m1, lies 9 meV per atom below the crystal.", "The Tc ions lie on a symmetry axis and, by a rough count from the net moment, may have their d level partly filled. Uniform strains that split it led to no clearly lower state, but no run started from a Jahn–Teller distortion that alternates from ion to ion. So r²SCAN could have missed a gap that needs such a distortion, or an order of the orbitals or charges.", "The ground state's Fermi level lies about 0.2 eV below a gap of about 1.3 eV, with 2 holes between them for every 30 atoms."]}, "run_times": {"this_property": ["Our DFT code, r²SCAN single point with Bader charges (30 atoms, 324 k-points, spin-polarised): 1.8 min on 16 vCPUs (Intel Xeon)."]}}